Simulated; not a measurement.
{"formula": "Cu2MnSnS4", "space_group": "I-42m", "property": "relaxed structure and formation energy", "method": {"name": "r²SCAN", "program": "dft", "known_error": "On compounds other than oxides and halides in our tests, it missed measured formation enthalpies by 0.06 eV per atom and volumes by 1.6% on average. Its competing phases and elements may have used one too. Put on one zero, their energies agreed within 0.13 meV per atom in nine of ten, but about one magnetic run in fifty ended in another state."}, "notes": ["A learned potential took the relaxation's first steps, and DFT finished it. No distortion of lower symmetry was looked for, except any that an order of spins or orbitals brings, so the crystal may be unstable against one.", "The values with spin–orbit coupling rest on a further run, with no atom moved and the spins started along c. All the others leave it out.", "The hull is built from a list of measured and predicted phases of these elements, in the same method. Most of those were relaxed by a learned potential and then loosely by DFT, which in a few left the potential's cell as it was.", "In our tests the cohesive energies of 22 transition metals missed by 0.4 eV per atom on average, and a compound carries its elements' errors in proportion.", "Our list of phases has no other structure of this formula, so none was compared.", "Its gap is called direct or indirect in the zone of the magnetic cell, which is twice as large as the crystal's primitive cell and folds its bands.", "r²SCAN can choose the wrong magnetic order, or give one to a crystal that really has none."], "caution": "Some of these results are doubtful; see the notes after them.", "values": {"formation_energy_eV_per_atom": -0.603, "energy_above_hull_meV_per_atom": 8, "cohesive_energy_eV_per_atom": 3.87, "band_gap_eV": 0.51, "gap_is_direct": true, "least_direct_gap_eV": 0.51, "density_g_per_cm3": 4.38, "volume_Å3_per_atom": 20.32, "magnetic_order": "antiferromagnetic", "kind_of_order_is_decided_in_this_method": true, "net_moment_μB_per_formula_unit": 0.0, "formation_energy_with_spin_orbit_eV_per_atom": -0.602, "band_gap_with_spin_orbit_eV": 0.51, "dimensions_of_bonding": 3, "is_polar": false, "nearest_neighbours_Å": {"Cu–S": 2.3, "Mn–S": 2.41, "Sn–S": 2.44}, "neighbours": {"Cu": "4 S at 2.30 Å [CuS₄ tetrahedron, angles 107 to 115°]", "Mn": "4 S at 2.41 Å [MnS₄ tetrahedron]", "Sn": "4 S at 2.44 Å [SnS₄ tetrahedron]", "S": "2 Cu at 2.30 Å, 1 Mn at 2.41 Å and 1 Sn at 2.44 Å"}, "shortest_distances_of_other_pairs_Å": {"Cu–Mn": 3.85, "Cu–Sn": 3.85, "Cu–Cu": 3.88, "Mn–Sn": 3.88}, "lowest_mixture_of_other_formulas": [{"formula": "Cu3SnS4", "space_group": "I-42m", "share_of_atoms": 0.667, "formation_energy_eV_per_atom": -0.435, "structure_is_from": "Alexandria"}, {"formula": "MnS", "space_group": "F-43m", "share_of_atoms": 0.25, "formation_energy_eV_per_atom": -1.12, "structure_is_from": "the Materials Project"}, {"formula": "SnS", "space_group": "Pnma", "share_of_atoms": 0.083, "formation_energy_eV_per_atom": -0.488, "structure_is_from": "the Materials Project"}], "energy_above_that_mixture_meV_per_atom": 8}, "measured": ["The measured magnetic order of its Mn atoms is antiferromagnetic, with k = (1/2, 0, 1/2), at 2 K, by neutron diffraction, on a single crystal (Fries et al., Physical Review B, 1997).", "The measured ordered moment of its Mn atoms is 4.28 μB, at 2 K, by neutron diffraction, on a single crystal (Fries et al., Physical Review B, 1997).", "The measured Néel temperature of its Mn atoms is 8.8 K, by neutron diffraction and magnetic susceptibility, on a single crystal (Fries et al., Physical Review B, 1997).", "The measured direction of the moments of its Mn atoms is close to c, tilted from c by 6° to 16°, at 2 K, by neutron diffraction, on a single crystal (Fries et al., Physical Review B, 1997).", "The measured Weiss temperature is −25 K, from the magnetic susceptibility, on a single crystal (Fries et al., Physical Review B, 1997).", "A real order can be non-collinear, or repeat over a longer distance than any of the few arrangements that are calculated.", "An ordered moment that is measured by neutrons includes the orbital part, and in an antiferromagnet is lowered by zero-point fluctuations of the spins, while a calculated one is the spin within a sphere.", "Measured: band gap 1.59 eV (stannite, direct).", "Measured: density 4.38 g/cm³ (tetragonal).", "Measured: density 4.32 g/cm³ (tetragonal, X-ray density).", "Measured: saturation moment per atom 0.5875 μB (in a saturating field, 1.4 K, vibrating-sample magnetometry)."], "structure": {"cell": {"a": 5.485, "c": 10.806}, "sites": [["Cu", "4d", 0, 0.5, 0.25], ["Mn", "2a", 0, 0, 0], ["Sn", "2b", 0, 0, 0.5], ["S", "8i", 0.2482, 0.2482, 0.1349]], "relaxed_in": "r²SCAN", "before_relaxation": {"source": "a calculated one from the Materials Project", "space_group": "I-42m", "cell": {"a": 5.506, "c": 10.835}, "sites": [["Cu", "4d", 0, 0.5, 0.25], ["Mn", "2a", 0, 0, 0], ["Sn", "2b", 0, 0, 0.5], ["S", "8i", 0.2446, 0.2446, 0.1346]]}}, "notes_on_the_results": {"notes": ["Through its 4 S, Cu shares corners with 4 Cu (Cu–S–Cu 115°), 4 Mn and 4 Sn. Through its 4 S, Mn shares corners with 8 Cu and 4 Sn. Through its 4 S, Sn shares corners with 8 Cu and 4 Mn.", "The formation energy is relative to fcc Cu, antiferromagnetic δ-Mn (lower in r²SCAN than its usual form), grey Sn and orthorhombic S₈.", "The MnS in the mixture lies 45 meV per atom below its usual form, which is in space group Fm-3m (COD 9008675).", "The relaxed crystal is itself among the listed phases, one from the Materials Project, and the Materials Project or the COD lists a sample in its space group.", "Without a U, the gap in r²SCAN of a compound with moments on an open d shell can be several times too narrow."]}, "run_times": {"relaxation_and_ground_state": ["r²SCAN single point, 7 runs (spin-polarised): from 7 s (8 atoms, 75 k-points) to 23 s (16 atoms, 64 k-points, light settings) on 4 vCPUs (AMD EPYC), summing to 99 s.", "r²SCAN single point, 2 runs (16 atoms, spin-polarised): 12 s (64 k-points, light settings) and 17 s (128 k-points) on 16 vCPUs (AMD EPYC).", "r²SCAN relaxation (8 atoms, 245 k-points, spin-polarised, 5 steps): 12 s on 16 vCPUs (AMD EPYC).", "r²SCAN single point with band energies, 3 runs (16 atoms, spin-polarised): from 10 s (50 k-points, bands at 10 k-points) to 63 s (128 k-points, bands at 141 k-points) on 16 vCPUs (AMD EPYC), summing to 94 s.", "r²SCAN+SOC single point with band energies (16 atoms, 50 k-points, bands at 10 k-points): 2.8 min on 16 vCPUs (AMD EPYC).", "Together these used 87 vCPU-minutes."]}}